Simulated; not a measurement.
{"formula": "Mg3NF3", "space_group": "Pm-3m", "property": "dielectric response", "method": {"name": "r²SCAN perturbation theory, at 0 K", "program": "dft", "known_error": "In our tests against measurements, in r²SCAN, electronic permittivities of main-group and closed-shell compounds were typically 4% too high (65 crystals), and static ones under 20 were 4% off (85, mostly measured at room temperature)."}, "notes": ["The indices and the reflectance, at normal incidence, hold well below the gap and above the vibrations, and the polarisability is by Clausius and Mossotti's relation.", "Tensors have x along a and y in the plane of a and b, and a Born tensor is that of the atom at its site's listed position, with a row for each direction of the field.", "The listed frequencies are harmonic, at Γ and transverse, with each degenerate set given once. Stability away from Γ wasn't calculated.", "The remaining notes are on the crystal's structure and ground state.", "The gap in r²SCAN is typically 20 to 30% too narrow, by our tests."], "values": {"static_permittivity": 8.15, "electronic_permittivity": 2.63, "ionic_permittivity": 5.52, "refractive_index": 1.62, "principal_refractive_indices": [1.622, 1.622, 1.622], "birefringence": 0.0, "reflectance_below_the_gap": 0.056, "electronic_polarisability_Å3_per_formula_unit": 6.25, "static_permittivity_tensor": [[8.15, 0, 0], [0, 8.15, 0], [0, 0, 8.15]], "electronic_permittivity_tensor": [[2.63, 0, 0], [0, 2.63, 0], [0, 0, 2.63]], "born_charges_e": [{"site": "Mg", "mean": 1.92, "tensor": [[2.16, 0, 0], [0, 1.8, 0], [0, 0, 1.8]]}, {"site": "N", "mean": -1.97}, {"site": "F", "mean": -1.27, "tensor": [[-0.63, 0, 0], [0, -1.59, 0], [0, 0, -1.59]]}], "infrared_active_frequencies_cm-1": [201, 318, 405, 598], "permittivity_that_each_adds": [0.54, 4.32, 0.09, 0.57], "other_optical_frequencies_cm-1": [218, 322], "highest_polar_longitudinal_frequency_cm-1": 706}, "structure": {"cell": {"a": 4.205}, "sites": [["Mg", "3c", 0, 0.5, 0.5], ["N", "1b", 0.5, 0.5, 0.5], ["F", "3d", 0.5, 0, 0]], "relaxed_in": "r²SCAN", "starting_structure": "a measured one from the Crystallography Open Database"}, "ground_state": {"method": "r²SCAN", "program": "dft", "energy_above_hull_meV_per_atom": 0, "magnetic_order": "none"}, "notes_on_the_results": {"notes": ["Of the 5.52 that the ions add to the mean permittivity, 4.32 comes from the vibration at 318 cm⁻¹ (kinetic energy 57% F and 42% Mg), 0.57 from that at 598 cm⁻¹ (81% N and 14% Mg) and 0.54 from that at 201 cm⁻¹ (86% F and 10% Mg). The polar vibrations' mean frequency, weighted by what each adds and taken over inverse squares, is 307 cm⁻¹.", "The lowest optical vibration's kinetic energy is 86% F and 10% Mg, and the highest one's 81% N and 14% Mg.", "The structure's symmetry forbids piezoelectricity."]}, "run_times": {"this_property": ["r²SCAN DFPT Γ-point phonons, permittivity and Born charges with their ground state (7 atoms, 128 k-points, 128-point k-mesh for the field's response in a reduced basis): 56 s on 4 vCPUs (AMD EPYC)."]}}